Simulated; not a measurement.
{"formula": "Na5H7Se4O18", "space_group": "P-1", "property": "refractive index and optical absorption", "method": {"name": "r²SCAN by independent particles, moved to HSE06's gap, without excitons, local fields, phonons or spin–orbit coupling", "program": "dft", "known_error": "In our tests on 54 crystals with direct gaps over 1.2 eV, it missed the refractive index measured below the gap by 3% on average, while Abbe numbers were about a quarter too high, and absorption near the edge was often only half the measured."}, "notes": ["The remaining notes are on the crystal's structure and ground state.", "The gap in r²SCAN is typically 20 to 30% too narrow, by our tests."], "values": {"refractive_index_at_long_wavelengths": 1.6, "electronic_permittivity": 2.56, "refractive_index_at_589_nm": 1.62, "refractive_index_at_589_nm_by_polarisation": {"at 45° from a": 1.6, "at 38° from b": 1.62, "at 8° from c": 1.63}, "birefringence_at_long_wavelengths": 0.032, "birefringence_at_589_nm": 0.033, "abbe_number": 56, "onset_of_direct_absorption_at_1_per_μm_eV": 6.35, "onset_above_band_gap_eV": 0.63, "onset_of_direct_absorption_at_10_per_μm_eV": 6.92, "direct_absorption_at_589_nm_per_μm": 0, "efficiency_of_an_ideal_solar_cell_0.5_μm_thick_by_direct_absorption_percent": 0.0}, "structure": {"cell": {"a": 5.935, "b": 7.256, "c": 9.869, "alpha": 102.67, "beta": 98.87, "gamma": 100.46}, "sites": [["Na", "1a", 0, 0, 0], ["Na", "2i", 0.1325, 0.169, 0.397], ["Na", "2i", 0.3433, 0.2588, 0.8053], ["H", "1f", 0.5, 0, 0.5], ["H", "2i", -0.0482, 0.3278, 0.9175], ["H", "2i", 0.1478, 0.395, 0.0542], ["H", "2i", 0.2803, 0.5546, 0.6201], ["Se", "2i", 0.2493, 0.6885, 0.3724], ["Se", "2i", 0.413, 0.7976, 0.825], ["O", "2i", 0.0528, 0.8178, 0.3962], ["O", "2i", 0.0951, 0.3, 0.9631], ["O", "2i", 0.2194, 0.915, 0.7725], ["O", "2i", 0.2264, 0.5124, 0.4514], ["O", "2i", 0.2575, 0.6094, 0.2055], ["O", "2i", 0.3074, 0.5585, 0.7242], ["O", "2i", 0.3307, 0.1253, 0.2073], ["O", "2i", 0.4147, 0.7753, 0.9842], ["O", "2i", 0.4842, 0.1616, 0.5552]], "relaxed_in": "r²SCAN", "starting_structure": "a measured one from the Crystallography Open Database"}, "ground_state": {"method": "r²SCAN", "program": "dft", "energy_above_hull_meV_per_atom": 0, "magnetic_order": "none"}, "notes_on_the_results": {"notes": ["Every transition is moved up by 1.32 eV, which makes the least direct gap 5.73 eV, as in HSE06. That is also its band gap, to within 0.02 eV.", "The transition across r²SCAN's least direct gap, at Γ, is weak: its Kane energy 2|p|²/m is 0.03 eV, as a mean over polarisations. That is summed over the 2 transitions within about 0.03 eV of the lowest. The first transition at that point whose mean Kane energy is 1 eV or more lies 0.90 eV higher.", "Direct absorption that is under 1 per μm, but can still matter in a thick piece, begins at the least direct gap of 5.73 eV.", "Some polarisation reaches 1 per μm at 6.21 eV, and at 6.56 eV all of them do, a spread of 0.36 eV. The first polarisation lies at 25° from b and the last at 31° from c, 87° apart.", "Up to 13 eV, the mean ε₂, smoothed, has peaks of 1.8 at 8.3 eV, 3.1 at 10.7 eV and 2.9 at 12.1 eV.", "The onsets share the error of HSE06's gap. In our tests on crystals other than halides to which it gave 4 to 6 eV, HSE06 missed 14 measured band gaps by 0.4 eV on average, nearly always too narrow, and 28 edges of absorption by as much, either way."]}, "run_times": {"this_property": ["HSE06 single point with band energies (34 atoms, 18 k-points, bands at 6 k-points): 34 s on 16 vCPUs (AMD EPYC).", "r²SCAN single point with independent-particle optics, 2 runs (34 atoms, 48 k-points): 21 s (1 k-point for the optics, 55 empty bands) and 5.8 min (91 empty bands) on 16 vCPUs (AMD EPYC).", "Together these used 1.8 vCPU-hours."]}}